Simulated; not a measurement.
{"material": "Si₀.₇₁₈₇₅Ge₀.₂₈₁₂₅/Si₀.₇₈₁₂₅Ge₀.₁₂₅Sn₀.₀₉₃₇₅ on Si(001)", "family": "junctions of silicon, germanium and tin", "design": {"substrate": "Si", "face": "001", "first": "Si0.71875Ge0.28125", "second": "Si0.78125Ge0.125Sn0.09375"}, "junction": "Si₀.₇₁₈₇₅Ge₀.₂₈₁₂₅/Si₀.₇₈₁₂₅Ge₀.₁₂₅Sn₀.₀₉₃₇₅ on Si(001)", "substrate": "Si", "face": "001", "method": "VASP. Each layer is strained to the substrate's lattice and relaxed in r²SCAN+rVV10. Its band edges are HSE06's, plus the shift that spin–orbit coupling gives the valence edge in r²SCAN. A superlattice of the two, relaxed in r²SCAN, lines them up. An alloy's conduction edge is the centre of its lowest unfolded valley. Its valence edge comes from the centre of its cell's three top levels, split again by the standard three-band formula, with its parents' calculated splitting under this strain and the cell's own strength of spin–orbit coupling.", "check_against_measurements": {"summary": "Against 19 measured junctions on (001), the barrier for holes missed by 0.10 eV on average, which passed narrowly. Most were measured by only one laboratory each, 17 have pure silicon as one side, and only three differ in tin, by up to 10%. The four barriers for electrons all join silicon to alloys with at most 35% germanium, so those in germanium-rich or tin alloys are unchecked, as are junctions of germanium with its tin alloys, the (110) face and the gaps.", "properties": {"barrier for holes": {"bar": "met", "least_change_taken_as_resolved": "0.2 eV"}, "barrier for electrons": {"bar": "missed, with only four measured junctions against the six needed, though those were 0.05 eV off on average", "least_change_taken_as_resolved": "0.2 eV"}}}, "limits": "The atoms are at rest and the interfaces abrupt. Each layer is taken as coherent and uniform, whether or not it could be grown so. This method's gaps are mostly too small, by up to about 0.3 eV in cubic III–V compounds, 0.5 in cubic II–VI ones and 0.9 in ZnO, so it can close a narrow gap that is really open. Against the centre of the top levels in cells of 256 atoms, in r²SCAN without spin–orbit coupling, an alloy's valence edge was mostly within 0.04 eV, but up to 0.12 too low in alloys of very unlike anions, whose highest, partly localised level lay up to 0.18 above it. The small cell also mixes the valleys, so the conduction edge can lie 0.3 eV above the cell's lowest level, and is then uncertain by about 0.1.", "definition": "A barrier is the step in energy that a carrier meets in passing from the first layer into the second, as the mean of the superlattice's two interfaces. For electrons it is the second layer's conduction edge less the first's, and for holes the first layer's valence edge less the second's.", "barriers_eV": {"HSE06": {"electrons": -0.077, "holes": -0.195}, "HSE06 with spin–orbit coupling": {"electrons": -0.077, "holes": -0.22}}, "alignment_as_calculated": "of type I, with both carriers in the second layer, though its smaller barrier is near enough to zero for the method's error to change the type", "first_layer": {"material": "Si0.71875Ge0.28125", "cell": "one special quasirandom structure of 32 atoms", "unstrained_a_by_Vegards_law_A": 5.493, "mean_strain_in_plane_percent": -1.11, "strain_along_growth_axis_percent": 0.62, "mean_tensile_stress_in_plane_GPa": -1.8, "mean_bond_lengths_A": {"Ge–Ge": 2.413, "Si–Ge": 2.383, "Si–Si": 2.345}, "band_gap_eV": {"HSE06": 0.957, "HSE06 with spin–orbit coupling": 0.915}, "HSE06_valleys_above_conduction_edge_eV": {"Δ": [0.0, 0.0, 0.14], "X": [0.11, 0.12, 0.22], "L": [0.84, 0.84, 0.83, 0.84], "Γ": [2.12]}, "splitting_of_top_two_valence_bands_from_its_parents_under_this_strain_eV": 0.059, "small_cells_own_highest_level_above_the_valence_edge_eV": -0.001, "structure_before_relaxing": {"cell_A": [[7.682, 0.0, 0.0], [0.0, 7.682, 0.0], [0.0, 0.0, 11.102]], "symbols": ["Si", "Si", "Si", "Si", "Ge", "Si", "Si", "Ge", "Si", "Si", "Si", "Si", "Si", "Ge", "Si", "Si", "Ge", "Si", "Si", "Si", "Ge", "Ge", "Ge", "Si", "Si", "Si", "Ge", "Si", "Si", "Si", "Ge", "Si"], "positions_A": [[0.0, 0.0, 0.694], [1.92, 0.0, 2.082], [1.92, 1.92, 3.469], [0.0, 1.92, 4.857], [0.0, 0.0, 6.245], [1.92, 0.0, 7.633], [1.92, 1.92, 9.02], [0.0, 1.92, 10.408], [0.0, 3.841, 0.694], [1.92, 3.841, 2.082], [1.92, 5.762, 3.469], [0.0, 5.762, 4.857], [0.0, 3.841, 6.245], [1.92, 3.841, 7.633], [1.92, 5.762, 9.02], [0.0, 5.762, 10.408], [3.841, 0.0, 0.694], [5.762, 0.0, 2.082], [5.762, 1.92, 3.469], [3.841, 1.92, 4.857], [3.841, 0.0, 6.245], [5.762, 0.0, 7.633], [5.762, 1.92, 9.02], [3.841, 1.92, 10.408], [3.841, 3.841, 0.694], [5.762, 3.841, 2.082], [5.762, 5.762, 3.469], [3.841, 5.762, 4.857], [3.841, 3.841, 6.245], [5.762, 3.841, 7.633], [5.762, 5.762, 9.02], [3.841, 5.762, 10.408]]}, "structure_after_relaxing": {"cell_A": [[7.682, 0.0, 0.0], [0.0, 7.682, 0.0], [0.0, 0.0, 11.054]], "symbols": ["Si", "Si", "Si", "Si", "Ge", "Si", "Si", "Ge", "Si", "Si", "Si", "Si", "Si", "Ge", "Si", "Si", "Ge", "Si", "Si", "Si", "Ge", "Ge", "Ge", "Si", "Si", "Si", "Ge", "Si", "Si", "Si", "Ge", "Si"], "positions_A": [[0.007, -0.021, 0.724], [1.901, -0.003, 2.109], [1.917, 1.935, 3.444], [0.004, 1.948, 4.805], [0.039, 0.004, 6.192], [1.925, -0.0, 7.642], [1.941, 1.909, 8.986], [0.03, 1.923, 10.395], [0.013, 3.861, 0.721], [1.923, 3.844, 2.078], [1.92, 5.747, 3.449], [0.027, 5.734, 4.826], [-0.011, 3.838, 6.192], [1.921, 3.841, 7.594], [1.917, 5.773, 9.008], [0.024, 5.757, 10.4], [3.834, 0.003, 0.701], [5.781, 0.02, 2.078], [5.765, 1.928, 3.442], [3.837, 1.945, 4.799], [3.803, -0.0, 6.186], [5.758, -0.005, 7.594], [5.74, 1.959, 8.985], [3.813, 1.948, 10.373], [3.826, 3.839, 0.7], [5.758, 3.822, 2.047], [5.761, 5.755, 3.449], [3.814, 5.737, 4.82], [3.853, 3.841, 6.186], [5.762, 3.846, 7.546], [5.765, 5.723, 9.008], [3.817, 5.735, 10.378]]}}, "second_layer": {"material": "Si0.78125Ge0.125Sn0.09375", "cell": "one special quasirandom structure of 32 atoms", "unstrained_a_by_Vegards_law_A": 5.562, "mean_strain_in_plane_percent": -2.34, "strain_along_growth_axis_percent": 1.57, "mean_tensile_stress_in_plane_GPa": -3.9, "mean_bond_lengths_A": {"Ge–Ge": 2.426, "Ge–Sn": 2.537, "Si–Ge": 2.387, "Si–Si": 2.345, "Si–Sn": 2.515, "Sn–Sn": 2.674}, "band_gap_eV": {"HSE06": 0.685, "HSE06 with spin–orbit coupling": 0.618}, "HSE06_valleys_above_conduction_edge_eV": {"Δ": [0.0, 0.0, 0.28], "X": [0.11, 0.11, 0.35], "L": [0.9, 0.91, 0.86, 0.91], "Γ": [2.0]}, "splitting_of_top_two_valence_bands_from_its_parents_under_this_strain_eV": 0.103, "small_cells_own_highest_level_above_the_valence_edge_eV": 0.108, "structure_before_relaxing": {"cell_A": [[7.682, 0.0, 0.0], [0.0, 7.682, 0.0], [0.0, 0.0, 11.374]], "symbols": ["Si", "Sn", "Sn", "Si", "Si", "Si", "Si", "Si", "Si", "Si", "Ge", "Ge", "Si", "Si", "Sn", "Si", "Si", "Si", "Si", "Si", "Si", "Si", "Si", "Si", "Ge", "Si", "Si", "Si", "Ge", "Si", "Si", "Si"], "positions_A": [[0.0, 0.0, 0.711], [1.92, 0.0, 2.133], [1.92, 1.92, 3.554], [0.0, 1.92, 4.976], [0.0, 0.0, 6.398], [1.92, 0.0, 7.82], [1.92, 1.92, 9.241], [0.0, 1.92, 10.663], [0.0, 3.841, 0.711], [1.92, 3.841, 2.133], [1.92, 5.762, 3.554], [0.0, 5.762, 4.976], [0.0, 3.841, 6.398], [1.92, 3.841, 7.82], [1.92, 5.762, 9.241], [0.0, 5.762, 10.663], [3.841, 0.0, 0.711], [5.762, 0.0, 2.133], [5.762, 1.92, 3.554], [3.841, 1.92, 4.976], [3.841, 0.0, 6.398], [5.762, 0.0, 7.82], [5.762, 1.92, 9.241], [3.841, 1.92, 10.663], [3.841, 3.841, 0.711], [5.762, 3.841, 2.133], [5.762, 5.762, 3.554], [3.841, 5.762, 4.976], [3.841, 3.841, 6.398], [5.762, 3.841, 7.82], [5.762, 5.762, 9.241], [3.841, 5.762, 10.663]]}, "structure_after_relaxing": {"cell_A": [[7.682, 0.0, 0.0], [0.0, 7.682, 0.0], [0.0, 0.0, 11.298]], "symbols": ["Si", "Sn", "Sn", "Si", "Si", "Si", "Si", "Si", "Si", "Si", "Ge", "Ge", "Si", "Si", "Sn", "Si", "Si", "Si", "Si", "Si", "Si", "Si", "Si", "Si", "Ge", "Si", "Si", "Si", "Ge", "Si", "Si", "Si"], "positions_A": [[-0.165, 0.018, 0.6], [1.926, -0.077, 1.966], [1.905, 2.004, 3.645], [-0.167, 1.923, 5.055], [-0.044, 0.02, 6.39], [1.924, 0.115, 7.666], [1.918, 1.913, 9.17], [-0.025, 1.943, 10.555], [-0.044, 3.837, 0.71], [1.897, 3.912, 2.028], [1.94, 5.665, 3.6], [-0.046, 5.748, 4.991], [-0.055, 3.812, 6.405], [1.903, 3.729, 7.696], [1.91, 5.774, 9.188], [-0.157, 5.747, 10.651], [4.013, 0.024, 0.591], [5.764, 0.027, 2.135], [5.764, 1.916, 3.534], [3.994, 1.903, 5.024], [3.888, -0.005, 6.364], [5.762, -0.015, 7.808], [5.767, 1.936, 9.153], [3.868, 1.926, 10.527], [3.882, 3.833, 0.705], [5.782, 3.822, 2.166], [5.746, 5.769, 3.508], [3.887, 5.765, 4.96], [3.902, 3.838, 6.383], [5.785, 3.851, 7.82], [5.768, 5.744, 9.159], [3.992, 5.768, 10.621]]}}, "superlattice_before_relaxing": {"cell_A": [[7.682, 0.0, 0.0], [0.0, 7.682, 0.0], [0.0, 0.0, 33.528]], "symbols": ["Si", "Si", "Si", "Si", "Ge", "Si", "Si", "Ge", "Si", "Si", "Si", "Si", "Si", "Ge", "Si", "Si", "Ge", "Si", "Si", "Si", "Ge", "Ge", "Ge", "Si", "Si", "Si", "Ge", "Si", "Si", "Si", "Ge", "Si", "Si", "Si", "Si", "Si", "Si", "Si", "Si", "Si", "Ge", "Si", "Si", "Si", "Si", "Si", "Ge", "Si", "Si", "Sn", "Sn", "Si", "Si", "Si", "Si", "Si", "Si", "Si", "Ge", "Ge", "Si", "Si", "Sn", "Si", "Si", "Si", "Si", "Si", "Si", "Si", "Si", "Si", "Ge", "Si", "Si", "Si", "Ge", "Si", "Si", "Si", "Si", "Sn", "Sn", "Si", "Si", "Si", "Ge", "Ge", "Si", "Si", "Si", "Si", "Ge", "Si", "Si", "Si"], "positions_A": [[0.007, 7.661, 0.724], [1.901, 7.679, 2.109], [1.917, 1.935, 3.444], [0.004, 1.948, 4.805], [0.039, 0.004, 6.192], [1.925, 7.682, 7.642], [1.941, 1.909, 8.986], [0.03, 1.923, 10.395], [0.013, 3.861, 0.721], [1.923, 3.844, 2.078], [1.92, 5.747, 3.449], [0.027, 5.734, 4.826], [7.671, 3.838, 6.192], [1.921, 3.841, 7.594], [1.917, 5.773, 9.008], [0.024, 5.757, 10.4], [3.834, 0.003, 0.701], [5.781, 0.02, 2.078], [5.765, 1.928, 3.442], [3.837, 1.945, 4.799], [3.803, 7.682, 6.186], [5.758, 7.677, 7.594], [5.74, 1.959, 8.985], [3.813, 1.948, 10.373], [3.826, 3.839, 0.7], [5.758, 3.822, 2.047], [5.761, 5.755, 3.449], [3.814, 5.737, 4.82], [3.853, 3.841, 6.186], [5.762, 3.846, 7.546], [5.765, 5.723, 9.008], [3.817, 5.735, 10.378], [0.007, 7.661, 11.777], [1.901, 7.679, 13.162], [1.917, 1.935, 14.497], [0.004, 1.948, 15.859], [0.013, 3.861, 11.775], [1.923, 3.844, 13.131], [1.92, 5.747, 14.503], [0.027, 5.734, 15.879], [3.834, 0.003, 11.755], [5.781, 0.02, 13.132], [5.765, 1.928, 14.496], [3.837, 1.945, 15.853], [3.826, 3.839, 11.754], [5.758, 3.822, 13.101], [5.761, 5.755, 14.503], [3.814, 5.737, 15.874], [7.517, 0.018, 17.181], [1.926, 7.605, 18.546], [1.905, 2.004, 20.225], [7.515, 1.923, 21.635], [7.638, 0.02, 22.97], [1.924, 0.115, 24.246], [1.918, 1.913, 25.751], [7.657, 1.943, 27.136], [7.638, 3.837, 17.291], [1.897, 3.912, 18.608], [1.94, 5.665, 20.181], [7.636, 5.748, 21.571], [7.627, 3.812, 22.985], [1.903, 3.729, 24.277], [1.91, 5.774, 25.769], [7.525, 5.747, 27.231], [4.013, 0.024, 17.172], [5.764, 0.027, 18.716], [5.764, 1.916, 20.114], [3.994, 1.903, 21.604], [3.888, 7.677, 22.944], [5.762, 7.667, 24.388], [5.767, 1.936, 25.733], [3.868, 1.926, 27.108], [3.882, 3.833, 17.285], [5.782, 3.822, 18.747], [5.746, 5.769, 20.088], [3.887, 5.765, 21.541], [3.902, 3.838, 22.964], [5.785, 3.851, 24.401], [5.768, 5.744, 25.74], [3.992, 5.768, 27.202], [7.517, 0.018, 28.479], [1.926, 7.605, 29.844], [1.905, 2.004, 31.524], [7.515, 1.923, 32.934], [7.638, 3.837, 28.589], [1.897, 3.912, 29.907], [1.94, 5.665, 31.479], [7.636, 5.748, 32.87], [4.013, 0.024, 28.47], [5.764, 0.027, 30.014], [5.764, 1.916, 31.412], [3.994, 1.903, 32.903], [3.882, 3.833, 28.584], [5.782, 3.822, 30.045], [5.746, 5.769, 31.387], [3.887, 5.765, 32.839]]}, "superlattice_after_relaxing": {"cell_A": [[7.682, 0.0, 0.0], [0.0, 7.682, 0.0], [0.0, 0.0, 33.528]], "symbols": ["Si", "Si", "Si", "Si", "Ge", "Si", "Si", "Ge", "Si", "Si", "Si", "Si", "Si", "Ge", "Si", "Si", "Ge", "Si", "Si", "Si", "Ge", "Ge", "Ge", "Si", "Si", "Si", "Ge", "Si", "Si", "Si", "Ge", "Si", "Si", "Si", "Si", "Si", "Si", "Si", "Si", "Si", "Ge", "Si", "Si", "Si", "Si", "Si", "Ge", "Si", "Si", "Sn", "Sn", "Si", "Si", "Si", "Si", "Si", "Si", "Si", "Ge", "Ge", "Si", "Si", "Sn", "Si", "Si", "Si", "Si", "Si", "Si", "Si", "Si", "Si", "Ge", "Si", "Si", "Si", "Ge", "Si", "Si", "Si", "Si", "Sn", "Sn", "Si", "Si", "Si", "Ge", "Ge", "Si", "Si", "Si", "Si", "Ge", "Si", "Si", "Si"], "positions_A": [[-0.023, 7.679, 0.73], [1.904, 7.678, 2.078], [1.924, 1.936, 3.421], [0.016, 1.944, 4.802], [0.051, 0.005, 6.2], [1.926, 7.682, 7.653], [1.944, 1.906, 8.988], [0.042, 1.924, 10.398], [-0.052, 3.831, 0.744], [1.926, 3.837, 2.028], [1.916, 5.739, 3.42], [0.048, 5.733, 4.841], [7.679, 3.832, 6.196], [1.922, 3.839, 7.604], [1.919, 5.775, 9.012], [0.033, 5.759, 10.407], [3.863, -0.03, 0.692], [5.778, -0.004, 2.113], [5.759, 1.914, 3.468], [3.827, 1.941, 4.808], [3.792, 7.68, 6.195], [5.759, 7.676, 7.597], [5.741, 1.962, 8.993], [3.805, 1.947, 10.378], [3.898, 3.855, 0.719], [5.759, 3.839, 2.13], [5.765, 5.763, 3.511], [3.793, 5.737, 4.828], [3.846, 3.84, 6.191], [5.763, 3.846, 7.547], [5.766, 5.72, 9.018], [3.81, 5.738, 10.388], [0.013, 7.664, 11.781], [1.894, 7.683, 13.185], [1.91, 1.923, 14.55], [-0.036, 1.962, 15.893], [0.038, 3.861, 11.777], [1.924, 3.848, 13.185], [1.917, 5.769, 14.555], [-0.035, 5.738, 15.876], [3.829, 0.008, 11.769], [5.788, 0.028, 13.129], [5.773, 1.96, 14.467], [3.878, 1.931, 15.852], [3.802, 3.837, 11.756], [5.759, 3.812, 13.044], [5.762, 5.723, 14.436], [3.872, 5.769, 15.859], [7.529, -0.006, 17.164], [1.92, 7.613, 18.558], [1.903, 2.004, 20.245], [7.498, 1.924, 21.625], [7.633, 0.025, 22.966], [1.923, 0.119, 24.236], [1.917, 1.912, 25.743], [7.656, 1.937, 27.125], [7.656, 3.867, 17.305], [1.899, 3.911, 18.634], [1.941, 5.671, 20.19], [7.635, 5.751, 21.576], [7.622, 3.81, 22.98], [1.901, 3.727, 24.269], [1.909, 5.776, 25.76], [7.521, 5.752, 27.224], [3.996, 0.004, 17.166], [5.765, -0.005, 18.69], [5.765, 1.915, 20.073], [4.009, 1.902, 21.592], [3.891, 7.683, 22.94], [5.761, 7.668, 24.384], [5.766, 1.935, 25.727], [3.867, 1.924, 27.097], [3.863, 3.857, 17.289], [5.778, 3.853, 18.732], [5.743, 5.772, 20.099], [3.886, 5.769, 21.546], [3.905, 3.835, 22.959], [5.785, 3.852, 24.399], [5.767, 5.747, 25.733], [3.994, 5.768, 27.196], [7.514, 0.021, 28.481], [1.931, 7.6, 29.838], [1.904, 2.015, 31.496], [7.546, 1.922, 32.946], [7.633, 3.833, 28.567], [1.89, 3.913, 29.875], [1.94, 5.649, 31.46], [7.627, 5.745, 32.838], [4.016, 0.026, 28.463], [5.758, 0.038, 30.018], [5.768, 1.921, 31.442], [3.968, 1.954, 32.909], [3.886, 3.828, 28.573], [5.789, 3.807, 30.035], [5.746, 5.76, 31.356], [3.895, 5.71, 32.805]]}, "run_times": ["r²SCAN+rVV10 relaxation of a strained layer in VASP, 2 runs (32 atoms): 1,381 to 1,434 s each on 16 vCPUs (AMD EPYC).", "r²SCAN and HSE06 levels of a strained layer in VASP, 2 runs (32 atoms): 746 to 944 s each on 16 vCPUs (AMD EPYC).", "r²SCAN levels of a strained layer, without and with spin–orbit coupling, in VASP, 2 runs (32 atoms): 403 to 443 s each on 16 vCPUs (AMD EPYC).", "r²SCAN relaxation of the superlattice in VASP (96 atoms): 676 s on 60 vCPUs (AMD EPYC)."]}